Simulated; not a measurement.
{"property": "adsorption energy", "adsorbate": "N2", "adsorbate_name": "nitrogen", "adsorbate_formula": "N2", "surface": "bare monoclinic ZrO₂(-111)", "series": ["Adsorption of light diatomic gases on bare monoclinic ZrO₂(-111), changing the molecule", "Adsorption of N2 on bare oxides, changing the oxide", "Adsorption of N2 on monoclinic ZrO₂(-111), changing how the surface is ended"], "definition": "The energy of the slab with one adsorbate, less those of the relaxed clean slab and the free adsorbate, so that a negative one means binding. It has no zero-point, thermal or spin–orbit term.", "method": "Plane-wave PAW DFT, with a dipole correction and Gaussian smearing of 0.01 eV, extrapolated to none. r²SCAN+rVV10 relaxed the slabs at a cutoff of 570 eV with the Γ point. rev-vdW-DF2, RPBE-D3, HSE06-D3 and ωB97M-V are self-consistent single points on those structures, at 510 eV (570 for ωB97M-V). D3 is the dftd3 library's, with zero damping for RPBE and Becke–Johnson damping for HSE06. The free adsorbate is in a box, at Γ. The DFT code's cutoffs are the middle of a smooth edge, and its single points have its search for lower electronic states. The slab's runs have no spin, and that with the adsorbate was tested for a magnetic state.", "slab": "The slab was cut from the bulk crystal, with 3 trilayers, of which the lowest is held. Its back is bare and relaxed. Its cell has 72 O and 36 Zr, and one adsorbate on one side, which is 0.75 per nm².", "search": "The learned potential PET-MAD with D3 proposed poses from 80 starts and 24 further moves. DFT took a few steps in 10 trials, and went on to relax 4. The search was for the whole molecule, and didn't look for its reactions, whose products may lie much lower. Starts were put in contact, so a barrier may lie between the gas and a structure here.", "known_errors": "Against 25 measured energies of small molecules on bare MgO, TiO₂ and ZnO, r²SCAN+rVV10 passed our check. It missed them by 0.12 eV on average (20% of their mean), always binding too strongly, and changes between like cases by 0.08 eV (23%). The other methods' errors in the energies were 9% in rev-vdW-DF2, 17% in RPBE-D3, 24% in HSE06-D3 and 19% in ωB97M-V. In 76 adsorptions of molecules on silicon and, less often, its oxide and nitride, mostly weak ones, the mean differences from our values corrected to CCSD(T) were 8% (0.05 eV) for r²SCAN+rVV10, 10% for rev-vdW-DF2, 12% for ωB97M-V, 15% for RPBE-D3 and 17% for HSE06-D3. In 70 random cases, two searches that were at least as thorough as this one differed by over 0.05 eV in five (by up to 1.2 eV, or about 50%), and in a sixth only one of them found a minimum with the molecule whole. So a lower structure is missed in a few per cent or more. In 25 cases, 1.3 to 2 times the area moved the energy by 0.02 eV on average (1%), and 0.19 at most. In 27 cases on nine crystalline faces, a slab half as thick again moved it by 0.01 eV on average (1%) and 0.08 at most, but on rutile TiO₂(110) the thickness moved it by up to 0.3 eV (12%).", "adsorption_energy_eV": {"r²SCAN+rVV10": -0.37, "rev-vdW-DF2": -0.3, "RPBE-D3": -0.22, "HSE06-D3": -0.35, "ωB97M-V": -0.36}, "agreement": "The 5 functionals agree on the sign. They span 0.15 eV, or 41% of r²SCAN+rVV10's value.", "in_r²SCAN+rVV10": {"geometry": {"about": "A bond here is a distance within 0.4 Å of the sum of two covalent radii, or 0.3 Å with H.", "binding": "1 of its N is bonded to 1 Zr of the surface.", "bonds_to_the_surface": {"adsorbate N to surface Zr (which had bonds to 6 O)": {"ang": [2.58], "bond_index_ICOBI": [0.2]}}, "height_of_its_lowest_N_over_the_outermost_O_ang": 1.39, "its_most_changed_bonds_free_and_adsorbed_ang": {"N–N": [[1.092, 1.092]]}, "largest_move_in_the_slab_but_for_H_ang": {"O": 0.04}, "shortest_distance_to_its_periodic_images_ang": 11.73}, "parts_of_the_energy_eV": {"straining_the_slab": 0.02, "straining_the_adsorbate": 0.0, "joining_the_two_in_those_shapes": -0.39}, "rVV10's_term_within_the_whole_eV": -0.12, "bader_charges_e": {"net_on_the_adsorbate's_atoms": -0.01, "at_its_closest_bonds_before_and_after": {"adsorbate N": [0.0, -0.1], "surface Zr (which had bonds to 6 O)": [2.65, 2.66]}}, "dipole_of_the_free_adsorbate_debye": 0.0, "shift_of_the_vacuum_level_on_adsorption_eV": -0.15, "vibrations": {"about": "Harmonic and unscaled. The slab is fixed. Modes against the surface are rough, and those under 100 cm⁻¹ aren't listed.", "free_per_cm": [2430], "adsorbed_per_cm": [2434, 217, 199, 141], "change_of_zero_point_energy_on_adsorption_eV": 0.04}, "other_relaxed_structures": [{"binding": "1 of its N is bonded to 1 Zr of the surface.", "closest_bonds": ["adsorbate N to surface Zr (which had bonds to 6 O), 2.62 Å"], "energy_from_the_same_zero_eV": -0.29}], "structure": {"about": "In Å, from the slab's nearest atom, with z along the outward normal.", "cell_ang": [[11.97, 0.0, 0.0], [-4.981, 11.115, 0.0], [0.0, 0.0, 26.0]], "adsorbate": ["N 0.83 0.42 3.55", "N 0.54 0.24 2.51"], "nearest_atoms_of_the_slab": ["Zr 0.00 0.00 0.00", "O -0.62 2.10 0.59", "O 2.04 0.57 -0.05", "O -1.20 -1.56 0.68", "O 1.26 -1.76 0.21", "O 2.14 3.06 1.12", "Zr 3.18 -1.23 -0.32", "O -2.04 0.46 -0.81", "Zr 0.62 3.96 0.22", "Zr -0.04 -3.45 0.22"]}}, "orbital_levels_from_the_vacuum_eV": {"about": "A thin slab's edges differ from a thick crystal's, and may be those of either face. An empty level within 1.2 eV of the vacuum is left out.", "r²SCAN+rVV10": {"clean_slab_over_the_whole_zone": {"highest_filled": -6.85, "lowest_empty": -2.74}, "free_adsorbate": {"highest_filled": -10.7, "lowest_empty": -1.54}, "with_the_adsorbate_on_the_mesh": {"highest_filled": -6.73, "lowest_empty": -2.67, "shares_of_those_on_the_adsorbate": [0.0, 0.56]}}, "HSE06": {"clean_slab_over_the_whole_zone": {"highest_filled": -7.54, "lowest_empty": -2.34}, "free_adsorbate": {"highest_filled": -11.78}, "with_the_adsorbate_on_the_mesh": {"highest_filled": -7.41, "lowest_empty": -2.18, "shares_of_those_on_the_adsorbate": [0.0, 0.1]}}}, "runs_below": "They are those on the slab with its adsorbate, and any that ran out of memory. The references' had like inputs, and are left out with their warnings. The first steps were stopped after six on purpose, which the DFT code can call a failure.", "run_times": ["search for poses with the learned potential PET-MAD-S 1.6.0 and D3 (110 atoms): 1,095 s on 16 vCPUs (AMD EPYC).", "r²SCAN+rVV10 first steps from several poses in the DFT code, 3 runs (110 atoms): 164 to 473 s each on 8 vCPUs (AMD EPYC).", "r²SCAN+rVV10 relaxation, 3 runs (110 atoms): 63 to 279 s each on 8 vCPUs (Intel Xeon).", "r²SCAN+rVV10 forces at displaced structures, for vibrations, in the DFT code (110 atoms): 409 s on 8 vCPUs (AMD EPYC).", "r²SCAN+rVV10 single point, 2 runs (110 atoms): 431 to 514 s each on 8 vCPUs (AMD EPYC).", "rev-vdW-DF2 and RPBE single points (110 atoms): 46 s on 8 vCPUs (AMD EPYC).", "HSE06 single point (110 atoms): 13 s on one H200.", "ωB97M-V single point (110 atoms): 27 s on one H200."]}